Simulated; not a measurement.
{"formula": "Na3GeTe3", "space_group": "P2_1/c", "property": "phonon spectrum", "method": {"name": "harmonic phonons by finite displacements in r²SCAN+rVV10", "program": "The DFT code for the forces and phonopy 4.13 for the interpolation, with our own scripts for the force constants and sums", "known_error": "In our tests of r²SCAN on insulators without moments, the highest optical frequency at Γ, without any longitudinal shift, was typically 1.3% from the measured one (91 crystals) and the entropy at 298 K 1.2% (62), with nine in ten within about 6 and 4%, but one soft polar mode was 30% too low."}, "notes": ["The force constants are from frozen waves at 8 distinct wavevectors, on a superlattice that is at least 17 Å across.", "The LO–TO splitting is from Born charges and ε∞ found by perturbation theory with r²SCAN.", "The sums over the modes are given whether or not the crystal survives to each temperature, and leave out anharmonicity and thermal expansion.", "An instability between the calculated wavevectors could be missed, as could a weak one to a uniform strain.", "The Debye temperature is that of a Debye spectrum with the same mean frequency, and can lie far from the usual one, which rests on the sound waves.", "The dispersion's lines are in the reciprocal axes of the conventional cell, and run from Γ up to the wave that doubles the primitive cell. A point with * is interpolated, which is least sure for the lowest branches, and can make a real mode imaginary. At ζ = 0 the longitudinal modes have their shift for that direction.", "Wavevectors q are in the reciprocal axes of the conventional cell.", "The values leave out spin–orbit coupling.", "The remaining notes are on the crystal's structure and ground state.", "The gap in r²SCAN+rVV10 is typically 20 to 30% too narrow, by our tests."], "caution": "The crystal's structure or ground state is in some doubt; see the notes after the results.", "structure": {"cell": {"a": 8.829, "b": 12.828, "c": 8.876, "beta": 119.94}, "sites": [["Na", "4e", 0.0066, 0.1539, 0.0236], ["Na", "4e", 0.232, 0.0606, 0.528], ["Na", "4e", 0.4677, 0.7284, 0.2198], ["Ge", "4e", 0.3471, 0.0096, 0.9647], ["Te", "4e", 0.1586, 0.6244, 0.2282], ["Te", "4e", 0.2501, 0.1987, 0.8641], ["Te", "4e", 0.3413, 0.529, 0.7464]], "relaxed_in": "r²SCAN+rVV10", "starting_structure": "a calculated one from the Materials Project"}, "values": {"has_imaginary_modes": false, "highest_frequency_cm-1": 273, "optical_frequencies_at_gamma_cm-1": [17, 28, 31, 31, 33, 38, 43, 43, 44, 48, 49, 55, 55, 59, 60, 61, 62, 63, 65, 66, 69, 69, 70, 70, 73, 75, 79, 81, 82, 82, 82, 84, 85, 86, 88, 89, 92, 92, 96, 97, 99, 100, 102, 109, 110, 111, 113, 119, 120, 123, 124, 126, 127, 131, 135, 138, 139, 146, 149, 150, 152, 154, 154, 157, 159, 168, 171, 193, 194, 198, 199, 232, 232, 233, 234, 234, 238, 239, 240, 270, 273], "frequencies_at_zone_boundary_cm-1": {"q = (0, 1/2, 0)": [13, 13, 22, 22, 29, 29, 33, 33, 40, 40, 42, 42, 44, 44, 55, 55, 59, 59, 64, 64, 65, 65, 67, 67, 69, 69, 74, 74, 77, 77, 83, 83, 83, 83, 84, 84, 87, 87, 89, 89, 97, 97, 99, 99, 103, 103, 111, 111, 114, 114, 119, 119, 124, 124, 125, 125, 136, 136, 138, 138, 148, 148, 152, 152, 153, 153, 158, 158, 169, 169, 196, 196, 199, 199, 232, 232, 235, 235, 238, 238, 241, 241, 271, 271], "q = (1/2, 0, 0)": [13, 25, 27, 28, 32, 32, 35, 36, 38, 40, 41, 48, 48, 50, 51, 51, 54, 55, 59, 60, 65, 67, 67, 68, 68, 69, 72, 73, 73, 73, 78, 79, 82, 82, 82, 85, 86, 87, 89, 95, 96, 96, 98, 100, 101, 106, 107, 108, 114, 114, 117, 118, 125, 125, 126, 126, 132, 134, 137, 139, 147, 150, 151, 154, 154, 158, 165, 170, 170, 173, 194, 194, 197, 200, 227, 232, 233, 234, 237, 237, 242, 244, 272, 273], "q = (1/2, 1/2, 0)": [17, 17, 31, 31, 33, 33, 37, 37, 38, 38, 44, 44, 46, 46, 50, 50, 56, 56, 60, 60, 63, 63, 67, 67, 70, 70, 72, 72, 78, 78, 80, 80, 81, 81, 83, 83, 84, 84, 93, 93, 95, 95, 100, 100, 101, 101, 110, 110, 111, 111, 118, 118, 125, 125, 126, 126, 133, 133, 138, 138, 148, 148, 153, 153, 156, 156, 167, 167, 171, 171, 195, 195, 197, 197, 231, 231, 233, 233, 238, 238, 241, 241, 272, 272], "q = (0, 0, 1/2)": [20, 20, 27, 27, 34, 34, 36, 36, 40, 40, 43, 43, 47, 47, 53, 53, 56, 56, 61, 61, 67, 67, 69, 69, 71, 71, 72, 72, 74, 74, 77, 77, 84, 84, 85, 85, 87, 87, 88, 88, 96, 96, 97, 97, 102, 102, 107, 107, 113, 113, 121, 121, 126, 126, 127, 127, 133, 133, 140, 140, 148, 148, 151, 151, 156, 156, 161, 161, 176, 176, 194, 194, 199, 199, 229, 229, 232, 232, 237, 237, 244, 244, 271, 271], "q = (0, 1/2, 1/2)": [22, 22, 27, 27, 31, 31, 35, 35, 40, 40, 45, 45, 46, 46, 55, 55, 57, 57, 64, 64, 65, 65, 66, 66, 71, 71, 73, 73, 74, 74, 79, 79, 82, 82, 83, 83, 89, 89, 92, 92, 93, 93, 98, 98, 102, 102, 107, 107, 111, 111, 123, 123, 124, 124, 129, 129, 135, 135, 137, 137, 147, 147, 152, 152, 155, 155, 163, 163, 173, 173, 196, 196, 197, 197, 229, 229, 233, 233, 237, 237, 243, 243, 271, 271], "q = (1/2, 0, 1/2)": [23, 23, 28, 28, 34, 34, 35, 35, 39, 39, 44, 44, 47, 47, 49, 49, 57, 57, 62, 62, 66, 66, 70, 70, 72, 72, 75, 75, 76, 76, 78, 78, 80, 80, 85, 85, 87, 87, 88, 88, 94, 94, 99, 99, 102, 102, 107, 107, 109, 109, 121, 121, 125, 125, 129, 129, 133, 133, 139, 139, 150, 150, 153, 153, 156, 156, 166, 166, 168, 168, 194, 194, 198, 198, 229, 229, 237, 237, 239, 239, 239, 239, 271, 271], "q = (1/2, 1/2, 1/2)": [23, 23, 27, 27, 33, 33, 36, 36, 36, 36, 44, 44, 46, 46, 53, 53, 60, 60, 63, 63, 66, 66, 70, 70, 71, 71, 74, 74, 76, 76, 79, 79, 80, 80, 85, 85, 86, 86, 88, 88, 93, 93, 99, 99, 103, 103, 107, 107, 110, 110, 123, 123, 124, 124, 131, 131, 132, 132, 138, 138, 150, 150, 153, 153, 156, 156, 167, 167, 167, 167, 196, 196, 196, 196, 228, 228, 238, 238, 238, 238, 239, 239, 271, 271]}, "dispersion_cm-1": {"(ζ, 0, 0)": {"ζ = 0": [0, 0, 0, 17, 28, 31, 31, 34, 38, 43, 43, 44, 48, 49, 55, 55, 59, 60, 62, 63, 63, 66, 66, 69, 70, 70, 70, 75, 75, 79, 81, 82, 82, 83, 84, 85, 86, 88, 89, 92, 93, 96, 97, 99, 100, 104, 109, 111, 111, 113, 120, 120, 123, 124, 126, 129, 131, 135, 138, 139, 146, 150, 151, 152, 154, 157, 159, 168, 171, 174, 193, 194, 199, 202, 232, 232, 233, 234, 236, 238, 239, 240, 270, 273], "ζ = 1/4*": [15, 15, 19, 27, 29, 31, 33, 37, 39, 40, 42, 44, 45, 50, 51, 52, 56, 57, 60, 62, 63, 66, 67, 68, 70, 70, 72, 74, 74, 77, 79, 80, 81, 83, 83, 85, 86, 86, 90, 93, 94, 96, 97, 99, 101, 105, 108, 110, 112, 114, 118, 120, 124, 125, 126, 128, 132, 135, 136, 139, 147, 148, 151, 153, 154, 158, 164, 169, 170, 172, 194, 194, 198, 201, 229, 232, 233, 235, 236, 237, 241, 242, 272, 272], "ζ = 1/2": [13, 25, 27, 28, 32, 32, 35, 36, 38, 40, 41, 48, 48, 50, 51, 51, 54, 55, 59, 60, 65, 67, 67, 68, 68, 69, 72, 73, 73, 73, 78, 79, 82, 82, 82, 85, 86, 87, 89, 95, 96, 96, 98, 100, 101, 106, 107, 108, 114, 114, 117, 118, 125, 125, 126, 126, 132, 134, 137, 139, 147, 150, 151, 154, 154, 158, 165, 170, 170, 173, 194, 194, 197, 200, 227, 232, 233, 234, 237, 237, 242, 244, 272, 273]}, "(0, ζ, 0)": {"ζ = 0": [0, 0, 0, 17, 28, 31, 31, 33, 38, 43, 43, 44, 48, 49, 55, 57, 59, 60, 61, 62, 63, 65, 67, 69, 69, 70, 73, 73, 75, 81, 82, 82, 82, 83, 85, 86, 87, 88, 89, 93, 96, 97, 99, 99, 102, 102, 110, 111, 113, 115, 119, 120, 123, 124, 126, 127, 134, 135, 138, 139, 149, 149, 150, 152, 153, 154, 158, 159, 168, 171, 194, 198, 198, 199, 232, 233, 234, 234, 238, 239, 240, 242, 270, 273], "ζ = 1/4*": [8, 12, 16, 18, 28, 29, 31, 34, 39, 42, 44, 44, 44, 48, 55, 56, 60, 60, 62, 63, 64, 64, 65, 67, 70, 71, 72, 74, 76, 79, 81, 82, 83, 83, 85, 86, 86, 88, 88, 92, 96, 97, 99, 99, 102, 103, 110, 111, 113, 115, 119, 120, 123, 124, 125, 126, 134, 136, 138, 139, 148, 148, 150, 152, 153, 154, 158, 159, 168, 171, 194, 198, 199, 199, 232, 232, 234, 236, 237, 239, 240, 241, 271, 272], "ζ = 1/2": [13, 13, 22, 22, 29, 29, 33, 33, 40, 40, 42, 42, 44, 44, 55, 55, 59, 59, 64, 64, 65, 65, 67, 67, 69, 69, 74, 74, 77, 77, 83, 83, 83, 83, 84, 84, 87, 87, 89, 89, 97, 97, 99, 99, 103, 103, 111, 111, 114, 114, 119, 119, 124, 124, 125, 125, 136, 136, 138, 138, 148, 148, 152, 152, 153, 153, 158, 158, 169, 169, 196, 196, 199, 199, 232, 232, 235, 235, 238, 238, 241, 241, 271, 271]}, "(0, 0, ζ)": {"ζ = 0": [0, 0, 0, 17, 28, 31, 31, 34, 38, 43, 43, 44, 48, 49, 55, 55, 59, 60, 62, 62, 63, 66, 67, 69, 69, 70, 70, 75, 75, 79, 81, 82, 82, 84, 85, 85, 86, 88, 90, 92, 93, 96, 97, 99, 100, 103, 109, 111, 112, 113, 120, 121, 123, 124, 126, 131, 135, 135, 138, 139, 146, 149, 150, 152, 154, 157, 159, 162, 168, 174, 193, 194, 199, 200, 232, 232, 233, 234, 238, 239, 240, 244, 270, 273], "ζ = 1/4*": [14, 16, 24, 25, 27, 28, 34, 38, 38, 41, 42, 43, 46, 49, 53, 56, 57, 58, 61, 62, 63, 66, 67, 69, 70, 71, 72, 73, 75, 77, 78, 79, 82, 84, 84, 86, 87, 87, 90, 93, 94, 96, 97, 98, 101, 105, 107, 108, 113, 113, 121, 122, 123, 125, 128, 129, 133, 135, 138, 140, 148, 148, 149, 153, 154, 158, 159, 162, 171, 176, 193, 194, 199, 200, 231, 231, 231, 234, 236, 239, 242, 244, 271, 272], "ζ = 1/2": [20, 20, 27, 27, 34, 34, 36, 36, 40, 40, 43, 43, 47, 47, 53, 53, 56, 56, 61, 61, 67, 67, 69, 69, 71, 71, 72, 72, 74, 74, 77, 77, 84, 84, 85, 85, 87, 87, 88, 88, 96, 96, 97, 97, 102, 102, 107, 107, 113, 113, 121, 121, 126, 126, 127, 127, 133, 133, 140, 140, 148, 148, 151, 151, 156, 156, 161, 161, 176, 176, 194, 194, 199, 199, 229, 229, 232, 232, 237, 237, 244, 244, 271, 271]}}, "density_of_states": {"bin_width_cm-1": 20, "percent_of_modes": [2, 9, 11, 16, 14, 8, 11, 8, 4, 5, 0, 8, 2, 2]}, "mean_frequency_cm-1": 113, "mean_frequency_by_element_cm-1": {"Na": 119, "Ge": 187, "Te": 82}, "debye_temperature_of_the_mean_frequency_K": 217, "widest_gap_cm-1": 27, "branch_groups": [{"branches": 70, "range_cm-1": [0, 177], "kinetic_energy_percent": {"Te": 48, "Na": 46}}, {"branches": 4, "range_cm-1": [193, 207], "kinetic_energy_percent": {"Na": 88}}, {"branches": 8, "range_cm-1": [227, 244], "kinetic_energy_percent": {"Ge": 71, "Te": 25}}, {"branches": 2, "range_cm-1": [271, 273], "kinetic_energy_percent": {"Ge": 94}}], "zero_point_energy_meV_per_atom": 21.0, "vibrational_free_energy_meV_per_atom": {"50 K": 19, "100 K": 11, "200 K": -18, "298 K": -60, "600 K": -231, "1000 K": -517}, "vibrational_entropy_J_per_K_mol_atoms": {"50 K": 9.2, "100 K": 20.5, "200 K": 35.6, "298 K": 45.1, "600 K": 62.2, "1000 K": 74.9}, "isochoric_heat_capacity_J_per_K_mol_atoms": {"50 K": 12.7, "100 K": 19.6, "200 K": 23.3, "298 K": 24.2, "600 K": 24.7, "1000 K": 24.9}, "isochoric_specific_heat_at_298_K_J_per_g_K": 0.322, "mean_on_site_force_constant_N_per_m": {"Na": 22, "Ge": 178, "Te": 73}, "rms_displacement_along_one_axis_at_298_K_Å": {"Na": 0.215, "Ge": 0.126, "Te": 0.166}, "rms_displacement_along_one_axis_at_0_K_Å": {"Na": 0.087, "Ge": 0.044, "Te": 0.049}, "rms_displacement_by_axis_at_298_K_Å": {"Na": {"a": 0.183, "b": 0.232, "c": 0.221}, "Ge": {"a": 0.119, "b": 0.123, "c": 0.135}, "Te": {"a": 0.157, "b": 0.163, "c": 0.17}}}, "ground_state": {"method": "r²SCAN+rVV10", "program": "dft", "energy_above_hull_meV_per_atom": 11, "magnetic_order": "none"}, "notes_on_the_results": {"notes": ["The optical frequencies at Γ are without the shift of the longitudinal modes, which takes none above the highest.", "The zone's boundary is listed only where a wave doubles the cell. The softest mode there has 76% of its kinetic energy on Te, 12% on Na and 12% on Ge, and moves the atoms mostly along c. Te moves furthest.", "The remaining notes are on the crystal's structure and ground state.", "Learned potentials relaxed some other structures of this formula and put them higher, and DFT didn't calculate them, so one may still be lower."]}, "run_times": {"this_property": ["r²SCAN+rVV10 single point, 191 runs: from 18 s (28 atoms, 32 k-points) to 3.0 min (56 atoms, 16 k-points) on 16 vCPUs, summing to 4.5 h.", "r²SCAN DFPT permittivity and Born charges with their ground state (28 atoms, 3×3×3 k-mesh, further k-points of its own for the field's response): 2.5 min on 16 vCPUs (AMD EPYC).", "phonopy, phonon spectrum and thermal properties from given force constants (28 atoms): 7 s on 4 vCPUs (AMD EPYC).", "phonopy, phonon density of states from given force constants (28 atoms): 3 s on 4 vCPUs (AMD EPYC).", "phonopy, phonon dispersion from given force constants (28 atoms): 3 s on 4 vCPUs (AMD EPYC).", "Together these used 73 vCPU-hours."]}}